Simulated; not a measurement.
{"formula": "HfV2F8", "space_group": "C2/m", "property": "orbital make-up of the electronic states", "method": {"name": "r²SCAN+U (U = 1 eV on V), with Löwdin's projections of the states", "program": "our DFT code", "known_error": "In our tests on eleven compounds of Cr to Ni, VASP's U, which acts on other orbitals than our DFT code's, gave the d states 1 to 9 points more of the valence edge, in one made the lowest empty state another band's, and moved the d states' centre up by up to 0.4 eV and the anion's p down by up to 0.6 in the five where those were compared, while another choice of orbitals often changes a share by 10 to 60% of itself."}, "notes": ["Our DFT code projects the states on free atoms' orbitals, made orthogonal by Löwdin's method, and our own script averages over energy, so counts and shares are approximate.", "A shell's centre is the mean energy of the middle 80% of its filled states, over all its element's atoms, and its marks are the means around their 10% and 90% points. Its count includes its share of the bonds, so a formally empty shell has one too.", "What a shell has below the lowest energy that is counted, as in the 2s bands of N, O and F, is left out, so its count can be short.", "Energies are from the valence-band top, and states are counted down to −12 eV. A shell may have gaps between its marks, so its centre is a mean and needn't be a level. Weight in a distant band can pull a mark far out, and the centre too.", "The U lowers the filled states of the shell that it acts on and raises the empty ones, so these figures depend on its size.", "The shares of the highest filled and the lowest empty state are means over any states that are degenerate with them. Those within 0.3 eV can differ, since a flatter band nearby can outweigh that state.", "The rest of the states lies in shells that aren't named, such as most elements' outer s, or in no orbital, as between the atoms. Most metals' empty p shells aren't projected on, so their neighbours' counts and shares take in part of that weight.", "These states are calculated without spin–orbit coupling, which would split Hf 5d.", "The remaining notes are on the crystal's structure and ground state.", "In our tests on five chlorides and bromides, the gap in r²SCAN with a U was up to 1.5 eV too narrow. We have tested no fluoride, whose gap may be several eV too narrow.", "r²SCAN+U can choose the wrong magnetic order, or give one to a crystal that really has none."], "values": {"filled_shells": {"Hf 5d": {"electrons_per_atom": 1.4, "centre_eV": -7.56, "lower_mark_eV": -8.3, "upper_mark_eV": -6.0}, "V 3d": {"electrons_per_atom": 3.4, "centre_eV": -0.8, "lower_mark_eV": -6.6, "upper_mark_eV": -0.1}, "F 2p": {"electrons_per_atom": 5.6, "centre_eV": -6.4, "lower_mark_eV": -7.9, "upper_mark_eV": -5.3}}, "shares_within_0.3_eV_of_the_valence_band_top_percent": {"V 3d": 92, "F 2p": 7, "Hf 5d": 1}, "shares_within_0.3_eV_of_the_conduction_band_bottom_percent": {"Hf 5d": 69, "F 2p": 13, "V 3d": 9, "the rest": 9}, "shares_of_the_highest_filled_state_percent": {"V 3d": 90, "F 2p": 9, "the rest": 1}, "shares_of_the_lowest_empty_state_percent": {"Hf 5d": 62, "F 2p": 11, "V 3d": 5, "the rest": 22}}, "structure": {"cell": {"a": 9.569, "b": 7.087, "c": 4.289, "beta": 93.86}, "sites": [["Hf", "2a", 0, 0, 0], ["V", "4i", 0.3823, 0, 0.7372], ["F", "4i", 0.1667, 0, 0.7446], ["F", "4i", 0.3998, 0, 0.2404], ["F", "8j", 0.0986, 0.2075, 0.246]], "relaxed_in": "r²SCAN+U (U = 1 eV on V)", "starting_structure": "a calculated one from the Alexandria database"}, "ground_state": {"method": "r²SCAN+U", "program": "our DFT code", "energy_above_hull_meV_per_atom": 58, "magnetic_order": "antiferromagnetic"}, "run_times": {"this_property": ["Our DFT code, r²SCAN+U single point with density of states (11 atoms, 150 k-points, 1,300-point k-mesh for the density of states, spin-polarised): 73 s on 16 vCPUs (AMD EPYC)."]}}